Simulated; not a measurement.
{"formula": "MnPtAu2", "space_group": "I4/mmm", "property": "altermagnetism and spin splitting", "method": {"name": "r²SCAN", "program": "dft", "known_error": "Its classing of a given order agreed with a second analysis for all 137 antiferromagnets in our tests, so it is as sure as the calculated order and structure."}, "notes": ["The values leave out spin–orbit coupling.", "The remaining notes are on the crystal's structure and ground state.", "r²SCAN can give a metal moments that are too large, or that the real one lacks, and can choose the wrong order."], "structure": {"cell": {"a": 4.035, "c": 16.072}, "sites": [["Mn", "4e", 0, 0, 0.1375], ["Pt", "4d", 0, 0.5, 0.25], ["Au", "4c", 0, 0.5, 0], ["Au", "4e", 0, 0, 0.3743]], "relaxed_in": "r²SCAN", "starting_structure": "a calculated one from the Alexandria database"}, "values": {"is_altermagnet": false, "largest_spin_moment_within_a_sphere_μB": 4.2}, "ground_state": {"method": "r²SCAN", "program": "dft", "energy_above_hull_meV_per_atom": 49, "magnetic_order": "antiferromagnetic"}, "notes_on_the_results": {"notes": ["In the calculated order, spins are parallel out to 4.03 Å, and opposed in all of the Mn–Mn pairs at 4.42 Å and in none at 4.61 Å. The real crystal's pattern can be another.", "It isn't an altermagnet, since a translation takes one spin's atoms to the other's, which makes the two spins' bands the same at every k-point. None of the orders that were searched is one."]}}